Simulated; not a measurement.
{"formula": "Pb(AsF6)2", "space_group": "P-4m2", "property": "spin–orbit splittings at the band edges", "method": {"name": "r²SCAN with spin–orbit coupling", "program": "dft", "known_error": "In our tests on 11 semiconductors with no atom heavier than tellurium, r²SCAN's split-off energies were typically 5% under the measured ones (in Carrier and Wei, arXiv:cond-mat/0403409), while its gaps are usually too narrow, and its spin splittings have had only one test against measurement (Sakano et al., arXiv:1205.3005)."}, "notes": ["The bands, and so the gap, were made self-consistent with spin–orbit coupling, with no atom moved.", "Coordinates of k are in the reciprocal axes of the conventional cell.", "The remaining notes are on the crystal's structure and ground state.", "Without spin–orbit coupling, the gap in r²SCAN+rVV10 of a halide of Tl or Pb is typically about 10% too narrow.", "With spin–orbit coupling a gap in r²SCAN+rVV10 is usually too narrow, so it needn't be nearer the real one than the gap without."], "values": {"r²SCAN_gap_without_the_coupling_eV": 6.17, "r²SCAN_gap_with_the_coupling_eV": 5.77, "valence_top_at": "A", "conduction_bottom_at": "near k = (0.5, 0.46, 0)", "valence_spin_splitting_meV": 0, "valence_spin_splitting_coefficient_α_eV_Å": "under 0.05", "conduction_spin_splitting_meV": 24, "conduction_spin_splitting_coefficient_α_eV_Å": 0.25}, "structure": {"cell": {"a": 5.463, "c": 7.559}, "sites": [["Pb", "1a", 0, 0, 0], ["As", "2g", 0, 0.5, 0.265], ["F", "2g", 0, 0.5, 0.0258], ["F", "2g", 0, 0.5, 0.488], ["F", "8l", 0.2219, 0.2717, 0.2494]], "relaxed_in": "r²SCAN+rVV10", "starting_structure": "a calculated one, made by putting other elements into a structure from the Materials Project or the Crystallography Open Database and relaxing it with the learned potential PET-OMat"}, "ground_state": {"method": "r²SCAN+rVV10", "program": "dft", "energy_above_hull_meV_per_atom": 6, "magnetic_order": "none"}, "notes_on_the_results": {"notes": ["Without the coupling, neither edge is a threefold level that lies clear of the other bands, so no split-off energy is given.", "Spins at the valence edge: the band's two branches lie within 1 meV of each other. Near A they have no splitting that is linear in k, or one with a coefficient under 0.05 eV Å. The fit gives about 0.019, which is too small to be resolved here.", "Spins at the conduction edge: the band's two branches lie 24 meV apart. The edge lies 0.048 Å⁻¹ from M, where time reversal makes them meet, and 6.2 meV lower than the band there. Near M they part by 2αk, with a linear coefficient α of 0.25 eV Å across [0 0 1] and next to nothing along it. The spins turn the opposite way to k as k goes round the point, in Dresselhaus's pattern. Their component along any one axis makes up at most 50% of their squared length, with each direction of k weighted by its splitting squared. Rashba's pattern makes up 0% of the spins' squared length, with the same weights."]}, "run_times": {"this_property": ["r²SCAN single point, 2 runs (15 atoms): 10 s (36 k-points) and 20 s (245 k-points) on 4 vCPUs (AMD EPYC).", "r²SCAN single point with band energies, 2 runs (15 atoms, 36 k-points): 10 s (bands at 6 k-points) and 23 s (bands at 40 k-points) on 4 vCPUs.", "r²SCAN+SOC single point with band energies (15 atoms, 36 k-points, with a search for the band edges over many further k-points): 33 s on 16 vCPUs (AMD EPYC).", "Together these used 13 vCPU-minutes."]}}